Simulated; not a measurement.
{"step": "AlH3F* → AlH2F* + H*", "face": "γ-TiAl(110)", "about": "Part of a network of reactions for the thermal atomic layer deposition of TiAl on itself. The slab was cut from the crystal at rev-vdW-DF2's lattice (a = 2.808, c = 4.064 Å), and is 8.4 Å thick, with its lowest 57% of atoms held and Al outermost. Its indices are those of the usual four-atom cell, whose a is √2 times that one. In rev-vdW-DF2 it had the lowest surface energy, by only 1 to 3%, of 8 endings of 5 low-index faces that aren't polar, each in its smallest cell, at chemical potentials midway between those of the film's equilibria with its two neighbouring solids. In rev-vdW-DF2's tests of this slab with Cl, CO and an adatom, a finer k-mesh than the energies' moved an energy of adsorption by up to 0.02 eV (1.3%), a wider cell (where the site was the same) by 0.02 eV (1.4%), and more held layers by 0.09 eV (6.0%), where the percentages are of those energies' mean size. The film is taken to be this form of the crystal, though it may grow in another, or be amorphous. The clean slab has no moment in rev-vdW-DF2, but r²SCAN+rVV10 has a magnetic state that is 5 meV an atom lower, which isn't used.", "method": "Plane-wave PAW DFT in our DFT code. rev-vdW-DF2 made the structures and vibrations, from starts that learned potentials proposed, and r²SCAN+rVV10, optB88-vdW and RPBE are single points on those structures. optB88-vdW is close kin to rev-vdW-DF2, so their agreement shows little, and RPBE has no dispersion, so it binds large fragments too weakly. A star marks what is adsorbed. Each fragment is alone in its cell on a clean face, where a film that grows is crowded and rough. Energies are electronic, with no zero-point energy unless they say so. The slab is Al48Ti36, with its lowest 48 atoms held, in a cell of 1.37 nm² by 25 Å, with a dipole correction. Its k-mesh is 2×2 shifted for structures and 3×3 for energies, which are extrapolated from a Gaussian smearing of 0.2 eV. Each energy had a search for lower electronic states. rev-vdW-DF2's also tested for a magnet, and the other methods have spin only where it found one. Wavenumbers are with the slab held still, so by the reduced mass the stretch of a bond to one of its atoms is too low, by up to about half where that atom is much the lighter. Reactants and products are each at their lowest found, and apart, from runs that aren't among those timed here. Atoms count as bonded within 1.22 times the sum of their covalent radii plus 0.1 Å, and hollows of different stacking aren't told apart.", "search": "The learned potential PET-MAD began 18 scans and 40 guesses with the bonds half made, and refined the lowest, which it also tried at 24 other places. Another learned potential climbed from 32 copies of the lowest tops. DFT tried 3 of the lowest paths, and a lower one may exist. Moves between sites and conformers are taken to be faster than the step. One calculator jumped between all these structures, which is the likely cause of any warning on its trajectory's energy.", "known_errors": ["Against 15 barriers of small molecules on Ru, Rh, Ir and NiAl, derived from measurements (three are those of functionals that match molecular beams, one of them RPBE), the mean absolute error was 0.41 eV (46% of the mean size) in rev-vdW-DF2, 0.50 (55%) in r²SCAN+rVV10, 0.35 (39%) in optB88-vdW and 0.16 (18%) in RPBE. On average rev-vdW-DF2 put the 7 from the gas 0.56 eV (77%) too low, the 5 splittings on the surface 0.29 eV (31%) too low and the 3 recombinations 0.28 eV (22%) too high. In rev-vdW-DF2, 29 differences between them of over 0.2 eV (0.87 on average) were 58% off, and 86% had the right sign. So rev-vdW-DF2 missed our pass mark (0.2 eV and 25%, with differences under 50% off and 85% right in sign). RPBE met it. Trends between faces are barely tested. No measured case had a halogen, a precursor or a large ligand, or was on Mo or a silicide.", "In all 26 whole reactions that were checked against tabulated enthalpies (of metal halides, carbonyls and RuO₄), all four methods put the way from the gaseous precursor to the film too far uphill, by a mean 1.6 to 1.9 eV a molecule (47% to 57% of the mean size). Their spread doesn't show this error, and how it's shared among the steps is unknown.", "A random 162 steps were searched again on PET-MAD alone, about three times as hard and from another seed. In rev-vdW-DF2 its top was over 0.1 eV lower (about 14% of a typical barrier) in 24, and that much higher in 11. Only 10 of the lower ones were converged saddles that lead to the products, and those were at most 0.5 eV lower.", "As a test of the program alone, VASP made r²SCAN+rVV10 single points on the same structures for 1099 steps of smaller fragments without spin. Its barriers differed from our DFT code's by a mean 0.004 eV (0.6% of their mean size), and by at most 0.03."], "outcome": "The top is a saddle that was converged on DFT's forces, with a negative curvature along its mode. DFT relaxations from its two sides gave the structures before and after it. Those could stop at 0.05 eV/Å, so either may be a shelf and no true minimum.", "top_above_the_reactants_eV": {"rev-vdW-DF2": 0.24, "r²SCAN+rVV10": 0.25, "optB88-vdW": 0.3, "RPBE": 0.3, "range": "0.06 eV, 22% of their mean size (0.06 eV without RPBE)"}, "reaction_energy_eV": {"rev-vdW-DF2": -0.17, "r²SCAN+rVV10": -0.18, "optB88-vdW": -0.11, "RPBE": -0.17, "range": "0.07 eV, 44% of their mean size (0.07 eV without RPBE)", "signs": "agree"}, "rates": {"about": "By transition-state theory, at kT/h over the highest in free energy of the top and the two sides, with no tunnelling, diffusion or count of equivalent paths. Where two fragments meet, a constant is per site, and is to be multiplied by both coverages. The adsorbate's atoms vibrate harmonically on a rigid slab, with imaginary modes and those under 50 cm⁻¹ raised to that, which understates the entropy of what is loosely bound.", "°C": [200, 300, 400], "forward": {"rev-vdW-DF2_zero_point_change_to_the_top_eV": -0.08, "rev-vdW-DF2_prefactor_over_the_top_at_300_°C_per_s": "7.7e+12", "log10_rate_constant_per_s": {"rev-vdW-DF2": [11.0, 11.4, 11.7], "r²SCAN+rVV10": [10.9, 11.3, 11.6], "optB88-vdW": [10.5, 10.9, 11.3], "RPBE": [10.4, 10.9, 11.2], "range": [0.6, 0.5, 0.5], "range_without_RPBE": [0.5, 0.5, 0.4]}}, "backward": {"rev-vdW-DF2_zero_point_change_to_the_top_eV": -0.1, "rev-vdW-DF2_prefactor_over_the_top_at_300_°C_per_s": "4.3e+12", "log10_rate_constant_per_s": {"rev-vdW-DF2": [9.1, 9.8, 10.3], "r²SCAN+rVV10": [8.9, 9.7, 10.2], "optB88-vdW": [9.3, 9.9, 10.4], "RPBE": [8.6, 9.3, 9.9], "range": [0.7, 0.6, 0.5], "range_without_RPBE": [0.4, 0.2, 0.2]}}}, "in_rev-vdW-DF2": {"apart": {"AlH3F*": "Al to 4 Al and 1 Ti; F to 1 Al; H to 1 Al; H to 2 Ti", "AlH2F*": "Al to 4 Al and 1 Ti; H to 1 Al and 2 Ti; H to 1 Al", "H*": "H to 1 Al and 2 Ti"}, "along_the_path": {"before": {"eV_against_the_top_on_the_structures_mesh": -0.03, "parting_Al1–H3_Å": 1.9, "bonded": "Al to 2 Al and 2 Ti; F to 1 Al; H to 1 Ti (×2)"}, "top": {"eV_against_the_top_on_the_structures_mesh": 0.0, "parting_Al1–H3_Å": 2.36, "bonded": "Al to 2 Al and 2 Ti; F to 1 Al; H to 1 Al and 1 Ti; H to 1 Ti"}, "after": {"eV_against_the_top_on_the_structures_mesh": -0.3, "parting_Al1–H3_Å": 3.4, "bonded": "Al to 2 Al and 2 Ti; F to 1 Al; H to 1 Al and 2 Ti; H to 1 Ti"}}, "at_the_top": {"bonds_to_the_slab_Å": {"Al1–Al(s)": [2.68, 2.71], "Al1–Ti(s)": [2.74, 2.85], "F2–Al(s)": [1.85], "H3–Al(s)": [1.84], "H3–Ti(s)": [1.89], "H5–Ti(s)": [1.86]}, "own_bonds_Å": {"Al1–F2": 1.88, "Al1–H4": 1.59, "Al1–H5": 1.84}, "bader_charge_e": -1.73, "bader_charges_e": {"Al1": 1.41, "F2": -0.97, "H3": -0.73, "H4": -0.7, "H5": -0.73}, "work_function_eV": {"clean": 4.29, "with_it": 4.46}, "d_band_centre_of_the_bonded_atoms_when_clean_eV": 1.13, "largest_move_of_a_slab_atom_Å": 0.47, "wavenumbers_cm-1": "347i 108 162 191 251 316 400 449 457 600 843 884 1202 1292 1845", "structure_Å": "Al1 0.00 0.00 1.35; F2 -1.80 -0.09 1.89; H3 -0.50 -2.15 0.53; H4 0.74 -0.07 2.76; H5 -0.35 1.70 0.75; Ti(s) -0.01 -1.40 -1.13; Ti(s) -0.02 1.33 -1.05; Al(s) 2.32 -0.05 -0.04; Al(s) -2.39 -0.04 0.14; Al(s) -2.10 -2.86 -0.03"}}, "doubts": ["Some of these results are doubtful; see the notes after them."], "notes_on_the_results": {"doubts": ["AlH3F* is 0.24 eV higher in rev-vdW-DF2 in the lowest pose found with no bond past the usual limit.", "AlH2F* is 0.12 eV higher in rev-vdW-DF2 in the lowest pose found with no bond past the usual limit."]}, "run_times": ["a search for a fragment's poses with the learned potential PET-MAD (89 atoms): 246 s on 16 vCPUs (AMD EPYC).", "a search for a step's saddles with the learned potential PET-MAD (89 atoms): 792 s on 16 vCPUs (AMD EPYC).", "rev-vdW-DF2 search for a saddle and its ends in our DFT code, with the learned potential PET-MAD choosing the steps, 2 runs (89 atoms): 304 to 517 s each on 16 vCPUs (AMD EPYC).", "rev-vdW-DF2 relaxation of a slab in our DFT code (84 atoms): 24 s on 16 vCPUs (AMD EPYC).", "rev-vdW-DF2 single point on a slab in our DFT code, with a search for lower electronic states, 3 runs (84 to 89 atoms): 22 to 311 s each on 16 vCPUs (AMD EPYC).", "r²SCAN+rVV10 single point on a slab in our DFT code, with a search for lower electronic states, 2 runs (84 to 89 atoms): 85 to 197 s each on 16 vCPUs (AMD EPYC).", "optB88-vdW single point on a slab in our DFT code, with a search for lower electronic states, 2 runs (84 to 89 atoms): 35 to 152 s each on 16 vCPUs (AMD EPYC, Intel Xeon).", "RPBE single point on a slab in our DFT code, with a search for lower electronic states, 2 runs (84 to 89 atoms): 26 to 28 s each on 16 vCPUs (AMD EPYC).", "searches for saddles and their ends with a learned potential, and not DFT (89 atoms): 22 s on one shared H100.", "rev-vdW-DF2 force constants of an adsorbate by finite differences in our DFT code (89 atoms): 328 s on 16 vCPUs (AMD EPYC)."]}